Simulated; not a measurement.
{"formula": "Ca2ScRhO6", "space_group": "P2_1/c", "property": "orbital make-up of the electronic states", "method": {"name": "r²SCAN, with Löwdin's projections of the states", "program": "our DFT code", "known_error": "In our tests on 61 crystals, our DFT code and VASP agreed within 0.05 eV on a centre and 1 point on a share nine times in ten, but another choice of orbitals often changes a share by 10 to 60% of itself, and typically moves a centre by 0.1 eV, or by 0.3 for an early metal's d and 0.7 for a metal's p."}, "notes": ["Our DFT code projects the states on free atoms' orbitals, made orthogonal by Löwdin's method, and our own script averages over energy, so counts and shares are approximate.", "A shell's centre is the mean energy of the middle 80% of its filled states, over all its element's atoms, and its marks are the means around their 10% and 90% points. Its count includes its share of the bonds, so a formally empty shell has one too.", "What a shell has below the lowest energy that is counted, as in the 2s bands of N, O and F, is left out, so its count can be short.", "Energies are from the Fermi level, and states are counted down to −12 eV. A shell may have gaps between its marks, so its centre is a mean and needn't be a level. Weight in a distant band can pull a mark far out, and the centre too.", "Densities of states are of both spins, and are converged to about 5%, except beside narrow peaks and in dips. Those at the Fermi level are averaged over about 0.1 eV, so beside a steep edge they take in its tail.", "The rest of the states lies in shells that aren't named, such as most elements' outer s, or in no orbital, as between the atoms. Most metals' empty p shells aren't projected on, so their neighbours' counts and shares take in part of that weight.", "The empty d shell of Ca is projected on for the shares, and not for the counts.", "The d shells of Ca and Sc are wide enough to take in part of the neighbours' states, so their weight in the filled states and at the Fermi level can be too high.", "The remaining notes are on the crystal's structure and ground state.", "Without a U, r²SCAN can turn an insulating oxide or halide with moments into a metal.", "r²SCAN can give a metal moments that are too large, or that the real one lacks, and can choose the wrong order."], "caution": "The crystal's structure or ground state is in some doubt; see the notes after the results.", "values": {"filled_shells": {"Sc 3d": {"electrons_per_atom": 1.3, "centre_eV": -3.39, "lower_mark_eV": -5.7, "upper_mark_eV": -1.6}, "Rh 4d": {"electrons_per_atom": 6.7, "centre_eV": -4.41, "lower_mark_eV": -6.1, "upper_mark_eV": -0.5}, "O 2p": {"electrons_per_atom": 5.0, "centre_eV": -2.93, "lower_mark_eV": -5.5, "upper_mark_eV": -1.2}}, "states_at_the_fermi_level_per_eV_per_atom": 0.35, "mean_states_per_eV_per_atom_in_ranges_from_the_fermi_level": {"−1.5 to 0 eV": 0.42, "−0.3 to 0 eV": 0.25, "0 to 0.3 eV": 0.41, "0 to 1.5 eV": 0.13}, "shares_at_the_fermi_level_percent": {"Rh 4d": 50, "O 2p": 42, "Ca 3d": 2, "Sc 3d": 2, "the rest": 3}, "states_at_the_fermi_level_per_eV_per_atom_of_its_element": {"Ca 3d": 0.041, "Sc 3d": 0.061, "Rh 4d": 1.77, "O 2p": 0.25}}, "structure": {"cell": {"a": 5.427, "b": 5.593, "c": 9.44, "beta": 124.74}, "sites": [["Ca", "4e", 0.2632, 0.0546, 0.7498], ["Sc", "2a", 0, 0, 0], ["Rh", "2d", 0.5, 0, 0.5], ["O", "4e", 0.1657, 0.0282, 0.2581], ["O", "4e", 0.2572, 0.6966, 0.0472], ["O", "4e", 0.3572, 0.2118, 0.0498]], "relaxed_in": "r²SCAN", "starting_structure": "a calculated one from the Alexandria database"}, "ground_state": {"method": "r²SCAN", "program": "our DFT code", "energy_above_hull_meV_per_atom": 9, "magnetic_order": "ferromagnetic"}, "notes_on_the_results": {"notes": ["Within 1.5 eV of the Fermi level the density of states, per eV and atom and averaged over about 0.1 eV, is highest (0.90) at the lower end of that range. Within 1.5 eV of the Fermi level it is lowest (0.000) at +1.40 eV.", "The remaining notes are on the crystal's structure and ground state.", "The ground state leaves out spin–orbit coupling, which is strong on Rh, and can change or remove the moments, and with them the order and any gap."]}, "run_times": {"this_property": ["Our DFT code, r²SCAN single point with density of states, 2 runs (20 atoms, 245 k-points, 1,296-point k-mesh for the density of states, spin-polarised): 2.4 min each on 16 vCPUs (AMD EPYC).", "Of these, the runs added for the analysis of the shells (methods run: r²SCAN) used 38 vCPU-minutes.", "Of these, the runs added for the analysis of the Fermi level (methods run: r²SCAN) used 38 vCPU-minutes.", "A calculation may also rest on runs that weren't added for it."]}}